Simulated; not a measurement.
{"conductor": "TiSi2 (C54)", "space_group": "Fddd", "grain_boundary": "asymmetric 61° boundary (2 4 -3)/(-1 -5 3)", "series": ["Asymmetric high-angle grain boundaries in TiSi2 (C54)"], "method_of_the_energies": "Plane-wave PAW DFT in our DFT code, at 0 K, without vibrations or spin–orbit coupling. The periodic cell has 276 atoms, and two boundaries about 16 Å apart, which an inversion makes alike. r²SCAN relaxed its atoms (to 0.015 eV/Å, on a coarser mesh, and without the program's test for saddles) and its third vector. The energies are single points on a mesh of 18 k-points in the whole zone, in a single layer along the normal, with a Gaussian smearing of 0.15 eV extrapolated to none, and with the search for lower electronic states on. Those in PBEsol and RPBE are on r²SCAN's structures, scaled evenly to each method's own bulk volume. The plane waves fade out smoothly around 450 eV in r²SCAN, 450 eV in PBEsol and 450 eV in RPBE. The boundary's energy is the excess over the perfect crystal, strained as each grain is, on the same k-points in the plane, so that much of their error cancels.", "method_of_the_resistance": "Landauer transmission at zero bias between two semi-infinite perfect crystals, from plane-wave PAW DFT in our DFT code, in r²SCAN, PBEsol and LAK (the meta-GGA of Lebeda, Aschebrock and Kümmel), all on one structure. The junction's potential comes from a slab of 402 atoms, with about 15 Å or more of each crystal, k-points that span 38 Å or more, a Gaussian smearing of 0.1 eV and no search for lower electronic states. Each crystal's potential comes from a bulk run of its own. The plane waves fade out smoothly around 360 eV in r²SCAN, 330 eV in PBEsol and 570 eV in LAK. The conductance per area, G, is averaged over the electrons' energies at 300 K, with the atoms at rest, and is summed over 42 inequivalent k-points in r²SCAN, on a fixed mesh of 10×8. With G₁ and G₂ the perfect crystals' ballistic conductances, the specific resistance is 1/G − (1/G₁ + 1/G₂)/2, a formula that takes the arriving electrons' directions to be randomised. 1 fΩ m² is 10⁻¹⁵ Ω m². The junction is one boundary of the periodic cell, cut midway to the next on each side, and not relaxed again. The program's second, refined self-consistent run was left out.", "structure_found_by": "Learned potentials only proposed the structures. 4 independent searches, and one more from their best, made 11,000 trials on the learned PET-MAD-XS, many with annealing, that varied the grains' slide and the boundary's number of atoms, and exchanged unlike atoms, at the crystal's own composition. The learned PET-MAD ranked the best, and another learned potential annealed the lowest again. r²SCAN relaxed 18 candidates, and this is the lowest that ended soundly, as the relaxation's mesh ranked them. No larger repeat was tried, and the search kept the boundary to a layer about 10 Å thick.", "tests": "These tests began from our usual meshes, which have a single layer of k-points along the normal. We tested one randomly drawn high-angle boundary in each of nine conductors, in r²SCAN. Grains about 1.7 times as thick changed the energy by at most 3%. Outside MoSi2, they changed the resistance by 4% in Cu and by under 2% in the rest. In six, 18 Å of each crystal in place of 11, and a finer sum over k-points, each changed the resistance by under 1%. MoSi2's changed by 7% with a longer slab and by 2% with a finer sum. Searches twice as long, from other seeds, changed the energy by at most 1.9% for eight boundaries in elemental metals and eight in compounds, but two of their resistances by 5 and 9%. For one boundary each in CoAl, RhAl, IrAl, NiSi and NiSi2, 22 Å of each crystal in place of 15 changed the resistance by at most 0.4%, though a crystal's potential had strayed by up to 0.5 eV. On 15 ordered grain boundaries in 11 conductors, 25 Å of each crystal in the slab changed the resistance by at most 0.5%. As a second code, SIESTA with TBtrans repeated 21 of our smaller general boundaries and faults in PBEsol, on the same structures and by the same formula. Of those, 9 had guests, and all were drawn at random. Our DFT code's whole resistance differed from SIESTA's by a median 0.9%, and by at most 19%.", "lab_check": "We found no usable measurement of the resistance of a boundary or fault in such a compound. On elemental metals' clean boundaries this method missed its lab check, as in earlier studies, since real polycrystals resisted up to several times as much. These energies haven't been compared with measurements.", "geometry": {"chosen": "At random, from the boundaries with unlike planes on the two sides that fit a small periodic cell, are turned by over 15° and lie over 10° from a symmetric one. It stands for a general boundary, but isn't a draw from a real film's.", "lower grain": {"plane": "(2 4 -3)", "along_x": "[-1 -1 -2]"}, "upper grain": {"plane": "(-1 -5 3)", "along_x": "[-1 -1 -2]"}, "disorientation_deg": 61, "that_smallest_equivalent_rotation's_axis_from_the_boundary's_normal_deg": 90, "largest_strain_of_either_grain_in_the_plane_percent": 0.17, "r²SCAN_lattice_constants_A": [4.779, 8.228, 8.521]}, "energy_J_m2": {"r²SCAN": 1.41, "PBEsol": 1.5, "RPBE": 1.31}, "resistance": {"r²SCAN": {"specific_resistance_fOhm_m2": 2.13, "conductance_per_fOhm_m2": 0.2687, "perfect_crystal's_ballistic_conductance_per_fOhm_m2": {"lower grain": 0.631, "upper grain": 0.621}, "percent_of_channels_reflected": {"lower grain": 57.4, "upper grain": 56.8}, "percent_that_must_reflect_for_want_of_a_channel_at_the_same_wavevector_of_this_cell": {"lower grain": 5.0, "upper grain": 4.0}, "change_in_the_resistance_on_every_other_k_point_percent": -1.8}, "PBEsol": {"specific_resistance_fOhm_m2": 2.12, "conductance_per_fOhm_m2": 0.2687, "perfect_crystal's_ballistic_conductance_per_fOhm_m2": {"lower grain": 0.631, "upper grain": 0.621}, "percent_of_channels_reflected": {"lower grain": 57.4, "upper grain": 56.7}, "percent_that_must_reflect_for_want_of_a_channel_at_the_same_wavevector_of_this_cell": {"lower grain": 6.0, "upper grain": 4.0}, "change_in_the_resistance_on_every_other_k_point_percent": -1.6}, "LAK": {"specific_resistance_fOhm_m2": 2.09, "conductance_per_fOhm_m2": 0.2716, "perfect_crystal's_ballistic_conductance_per_fOhm_m2": {"lower grain": 0.635, "upper grain": 0.624}, "percent_of_channels_reflected": {"lower grain": 57.2, "upper grain": 56.5}, "percent_that_must_reflect_for_want_of_a_channel_at_the_same_wavevector_of_this_cell": {"lower grain": 5.0, "upper grain": 4.0}, "change_in_the_resistance_on_every_other_k_point_percent": -1.9}}, "its_range_across_methods_as_percent_of_their_mean": 1.5, "resistivity_that_one_such_boundary_across_a_line_every_10_nm_would_add_uOhm_cm": {"r²SCAN": 21.3, "PBEsol": 21.2, "LAK": 20.9}, "resistance_over_that_of_a_wall_that_scatters_every_electron_at_random": {"r²SCAN": 1.3, "PBEsol": 1.3, "LAK": 1.3}, "copper_by_the_same_methods": {"of": "the mean of six asymmetric high-angle grain boundaries", "specific_resistance_fOhm_m2": {"r²SCAN": 0.185, "PBEsol": 0.184, "LAK": 0.19}, "this_one's_over_that": {"r²SCAN": 12, "PBEsol": 12, "LAK": 11}}, "another_form_of_this_boundary": {"about": "In r²SCAN, the next form, as the relaxation's mesh ranked them.", "energy_J_m2": 1.41, "specific_resistance_fOhm_m2": 2.21}, "the_boundary": {"about": "In r²SCAN, against the perfect crystal with as many atoms. An atom is disturbed if its dozen or so nearest neighbours lie, as a root mean square, over 0.25 Å from their places on either side, where one of the wrong element counts as missing.", "repeat's_area_A2": 122.7, "excess_volume_A3_per_A2": 0.17, "disturbed_atoms_per_nm2": 44.0, "thickness_of_their_layer_A": 8.0, "change_in_pairs_within_2.99_A_per_nm2": {"Si–Si": -4.1, "Si–Ti": -14.7, "Ti–Ti": 1.6}, "shortest_distances_A": {"Si–Si": {"here": 2.31, "in_the_bulk": 2.52}, "Si–Ti": {"here": 2.37, "in_the_bulk": 2.55}, "Ti–Ti": {"here": 2.79, "in_the_bulk": 3.19}}, "roomiest_hole's_distance_to_its_atoms_A": {"here": 2.18, "in_the_bulk": 1.74}}, "structure": {"repeat_in_the_plane_A": [[9.7596, 0.0, 0.0], [-1.1596, 12.5702, 0.0]], "lower_crystal": {"fills_the_heights_below_A": 0.0, "vectors_A": [[-9.7596, 0.0, 0.0], [1.1596, -12.5702, 0.0], [4.2996, 2.2062, 0.6832]], "atoms_A": [["Ti", -0.929, 1.955, -0.854], ["Ti", 2.09, 1.791, -1.878], ["Si", 5.677, 0.796, -3.793], ["Si", 4.545, 2.447, -2.016], ["Si", 3.265, 0.076, -3.722], ["Si", 0.916, 3.505, -0.034]]}, "atoms_between_A": [["Si", 7.676, 9.068, 0.048], ["Ti", 5.224, 8.404, 0.198], ["Si", 3.361, 1.472, 0.294], ["Si", 0.948, 0.746, 0.356], ["Ti", 7.659, 6.369, 0.525], ["Si", 5.202, 5.708, 0.675], ["Si", 2.219, 11.256, 0.711], ["Ti", -0.233, 10.61, 0.861], ["Si", 7.649, 3.673, 1.002], ["Si", 5.245, 2.962, 1.058], ["Ti", 2.215, 8.554, 1.177], ["Si", -0.243, 7.92, 1.309], ["Si", 7.677, 0.923, 1.388], ["Ti", 5.221, 0.246, 1.518], ["Si", 2.221, 5.868, 1.667], ["Si", -0.214, 5.138, 1.716], ["Ti", 6.495, 10.78, 1.904], ["Si", 4.04, 10.106, 2.011], ["Si", 2.241, 3.127, 2.051], ["Ti", -0.219, 2.457, 2.201], ["Si", 6.477, 8.104, 2.41], ["Si", 4.081, 7.363, 2.459], ["Ti", 2.227, 0.403, 2.527], ["Si", 8.369, 12.338, 2.644], ["Si", 6.5, 5.343, 2.822], ["Ti", 4.082, 4.667, 2.973], ["Si", 1.034, 10.267, 3.03], ["Si", 8.378, 9.549, 3.13], ["Ti", 6.507, 2.611, 3.235], ["Si", 4.037, 1.979, 3.361], ["Si", 1.055, 7.545, 3.422], ["Ti", 8.359, 6.874, 3.522], ["Si", 5.299, 12.522, 3.716], ["Si", 2.936, 11.764, 3.767], ["Ti", 1.052, 4.803, 3.907], ["Si", 8.306, 4.198, 4.06], ["Si", 5.31, 9.702, 4.113], ["Si", 1.177, 2.111, 4.332], ["Ti", 2.867, 9.081, 4.381], ["Si", 8.408, 1.392, 4.42], ["Ti", 5.343, 7.047, 4.683], ["Si", 2.867, 6.386, 4.754], ["Si", -0.111, 11.993, 4.78], ["Ti", 7.181, 11.319, 4.833], ["Si", 5.53, 4.414, 5.132], ["Si", 3.026, 3.606, 5.227], ["Ti", -0.16, 9.265, 5.365], ["Si", 5.408, 1.613, 5.369], ["Si", -0.125, 6.449, 5.576], ["Ti", 2.994, 0.84, 5.623], ["Si", 7.541, 7.786, 5.856], ["Si", 0.011, 3.591, 5.891], ["Si", 1.693, 10.811, 5.898], ["Ti", 4.175, 11.398, 6.008], ["Ti", 7.293, 3.013, 6.425], ["Si", 1.791, 7.951, 6.487], ["Ti", 0.073, 1.222, 6.55], ["Si", 7.323, 0.398, 6.625], ["Si", 4.079, 8.603, 6.696], ["Si", 6.207, 9.87, 6.71], ["Si", 4.204, 6.091, 6.872], ["Ti", 1.687, 5.307, 6.885], ["Si", 8.346, 11.411, 7.006], ["Ti", 6.786, 5.627, 7.249], ["Si", 2.639, 2.361, 7.561], ["Si", 9.13, 4.917, 7.684], ["Ti", 5.19, 1.228, 7.864], ["Ti", -0.274, 7.48, 7.873], ["Si", 2.194, 11.911, 7.949], ["Si", 0.084, 10.006, 8.117], ["Si", 7.074, 8.059, 8.197], ["Si", 5.538, 3.738, 8.342], ["Si", 3.036, 4.604, 8.708], ["Si", 1.016, 0.417, 8.787], ["Ti", 2.836, 7.368, 8.831], ["Si", 7.063, 10.924, 8.866], ["Ti", 8.222, 0.995, 8.972], ["Si", 5.273, 6.693, 8.983], ["Ti", 0.812, 3.125, 9.132], ["Ti", 5.194, 9.351, 9.17], ["Si", 8.072, 3.614, 9.343], ["Si", 2.82, 9.962, 9.381], ["Si", 0.929, 5.785, 9.552], ["Si", 5.138, 12.058, 9.633], ["Si", 8.271, 6.461, 9.883], ["Si", 4.046, 0.331, 10.025], ["Si", 0.974, 8.494, 10.115], ["Ti", 3.947, 2.901, 10.187], ["Si", 6.359, 2.167, 10.219], ["Ti", 8.295, 9.173, 10.235], ["Ti", 0.953, 11.247, 10.45], ["Ti", 6.368, 4.958, 10.647], ["Si", 8.284, 11.929, 10.683], ["Si", 3.93, 5.597, 10.745], ["Si", 2.015, 1.389, 10.944], ["Si", 6.391, 7.67, 11.058], ["Si", 9.406, 2.073, 11.188], ["Si", 3.978, 8.348, 11.206], ["Si", 2.081, 4.087, 11.511], ["Ti", -0.367, 4.765, 11.552], ["Si", 6.408, 10.385, 11.565], ["Ti", 3.944, 11.057, 11.609], ["Ti", 2.085, 6.798, 11.933], ["Ti", 7.545, 0.507, 11.963], ["Si", -0.363, 7.462, 12.036], ["Si", 5.107, 1.187, 12.138], ["Si", 2.082, 9.511, 12.37], ["Si", 7.528, 3.232, 12.4], ["Si", -0.307, 10.227, 12.517], ["Si", 5.113, 3.917, 12.573], ["Si", 2.079, 12.24, 12.879], ["Si", 7.573, 5.956, 12.924], ["Ti", 0.81, 0.363, 12.952], ["Ti", 5.112, 6.632, 12.986], ["Ti", 7.566, 8.675, 13.314], ["Ti", 3.226, 2.387, 13.316], ["Si", 0.778, 3.051, 13.394], ["Si", 5.099, 9.325, 13.416], ["Si", 3.226, 5.086, 13.738], ["Si", 7.555, 11.372, 13.742], ["Si", 0.821, 5.786, 13.9], ["Si", 5.129, 12.064, 13.928], ["Si", 3.258, 7.826, 14.252], ["Si", 8.726, 1.537, 14.26], ["Ti", 0.808, 8.491, 14.308], ["Ti", 6.271, 2.202, 14.347], ["Ti", 3.24, 10.531, 14.673], ["Ti", 8.716, 4.251, 14.692], ["Si", 0.783, 11.193, 14.755], ["Si", 6.261, 4.906, 14.778], ["Si", 4.389, 0.657, 15.092], ["Si", 8.704, 6.948, 15.112], ["Si", 1.978, 1.361, 15.272], ["Si", 6.293, 7.646, 15.282], ["Si", 4.413, 3.396, 15.609], ["Si", 8.737, 9.679, 15.622], ["Ti", 1.965, 4.059, 15.694], ["Ti", 6.278, 10.343, 15.708]], "upper_crystal": {"fills_the_heights_above_A": 15.869, "vectors_A": [[4.3, 6.2851, 0.0], [-5.4596, 6.2851, 0.0], [1.1592, -4.4251, 1.3646]], "atoms_A": [["Ti", 4.408, 6.1, 16.041], ["Ti", 7.427, 5.922, 17.062], ["Si", 11.012, 6.238, 19.196], ["Si", 9.882, 5.258, 16.979], ["Si", 8.6, 6.94, 19.364], ["Si", 6.253, 4.905, 14.759]]}}, "run_times": ["r²SCAN relaxation of the bulk, in our DFT code (6 atoms): 46 s on 16 vCPUs (AMD EPYC).", "r²SCAN relaxation of the two strained crystals, in our DFT code (6 atoms): 26 s on one H200.", "search for the boundary's low forms, on the learned potentials PET-MAD-XS and PET-MAD, 5 runs: 6,460 to 6,513 s each on 32 vCPUs (AMD EPYC, Intel Xeon).", "anneals by molecular dynamics, and relaxations with a learned potential, and not DFT, 3 runs (270 to 288 atoms): 289 to 324 s each on one shared H100.", "r²SCAN relaxation of a form of the boundary, in our DFT code, 18 runs (264 to 288 atoms): 158 to 687 s each on 16 vCPUs (AMD EPYC, AMD EPYC 9755, AMD EPYC 9R45, Intel Xeon, Intel Xeon 6975P-C).", "r²SCAN single points of the grains' perfect crystals, in our DFT code (6 atoms): 14 s on 16 vCPUs (AMD EPYC 9755).", "r²SCAN single point of the bicrystal, in our DFT code, 2 runs (276 atoms): 54 to 73 s each on one H100.", "r²SCAN single points of the grains' perfect crystals, in our DFT code (6 atoms): 22 s on one H100.", "PBEsol relaxation of the bulk, in our DFT code (6 atoms): 30 s on 16 vCPUs (AMD EPYC).", "PBEsol single point of the bicrystal, in our DFT code (276 atoms): 36 s on one H100.", "PBEsol single points of the grains' perfect crystals, in our DFT code (6 atoms): 11 s on one H100.", "RPBE relaxation of the bulk, in our DFT code (6 atoms): 29 s on 16 vCPUs (AMD EPYC).", "RPBE single point of the bicrystal, in our DFT code (276 atoms): 31 s on one H100.", "RPBE single points of the grains' perfect crystals, in our DFT code (6 atoms): 26 s on one H100.", "r²SCAN transmission in our DFT code, 2 runs (402 atoms): 149 to 153 s each on one H100.", "PBEsol transmission in our DFT code (402 atoms): 152 s on one H100.", "LAK transmission in our DFT code (402 atoms): 477 s on one H100."]}